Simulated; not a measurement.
{"material": "amorphous SiO₂/largely crystalline HfO₂ with an oxide layer of 75% Te and 25% La", "family": "dipole layers between amorphous silica and largely crystalline hafnia", "design": {"dopant": "Te", "codopant": "La", "share": 25}, "added_cations_1e14_per_cm2": {"La": 1.81, "Te": 5.44}, "method": "Learned potentials made this structure. NEP89 quenched the two films, and PET-MAD relaxed them, and then, with every mass set to 25 u, melted the middle of the stack at 5000 K, held it at 3200 K for 4.5 ps, cooled it to 1400 K in 9 ps and then to 100 K, and relaxed it. r²SCAN at 500 eV (PAW, Γ point, dipole correction) then relaxed it for up to 12 steps, towards 0.12 eV/Å. Atoms tagged 0 stayed where the potentials put them, and those tagged 2 moved as one body. The undoped stacks' and crystalline oxides' values were calculated beforehand in the DFT code, with the same PAW files. A threshold shift is the vacuum step of a blank, which is the same stack with a layer of HfO₂, less this stack's.", "check_against_measurements": "This method missed its check: for six elements, differences between mean shifts were 0.32 V off, where 0.25 was allowed and predicting no change gives 0.44. That supports a large change's direction, and not its size. The other quantities are unchecked. No measured shift was compared for Te.", "limits": "There is no silicon channel, gate metal or fixed charge, and the layer was put at the interface by hand. The potentials have no explicit long-range electrostatics. PET-MAD's energies favour large dipoles more than r²SCAN's do, so it probably exaggerates differences between layers. The slab's free faces can set its gap. The melt's height is fixed by an assumed volume for each oxide, which the added thickness mostly repeats.", "note": "This is one small glass. Its step scatters from glass to glass by 0.6 to 1.2 V, depending on the layer, so only the mean of many is a prediction. A state's shares are as the DFT code divides it among the atoms, and another division would give other shares.", "zero_of_the_shifts": "The blank only adds HfO₂ to HfO₂, which should shift nothing, yet its vacuum step lies 0.26 ± 0.05 V from that of the stack with no layer, for an unknown cause. So the zero of these shifts is unsure by about that much, and those from the blank were mostly more negative than the measured ones.", "threshold_shift_of_all_cells_V": {"mean": -0.716, "standard_error": 0.081, "cells": 128, "mean_from_the_stack_with_no_layer": -0.451}, "r2SCAN": {"vacuum_step_hafnia_less_silica_eV": -0.269, "slab_gap_eV": 3.372, "highest_filled_state_shares": {"Si": 0.0, "O": 0.95, "Hf": 0.04, "Te": 0.0, "La": 0.01}, "lowest_empty_state_shares": {"Si": 0.05, "O": 0.48, "Hf": 0.02, "Te": 0.44, "La": 0.01}, "threshold_shift_V": -1.813, "largest_force_left_eV_per_angstrom": 0.349, "dopants": {"La": {"effective_coordination_number": 5.54, "oxygen_bond_angstrom": 2.413, "share_of_its_oxygens_on_Si": 0.0, "share_of_its_oxygens_on_Hf": 0.91}, "Te": {"effective_coordination_number": 3.21, "oxygen_bond_angstrom": 1.917, "share_of_its_oxygens_on_Si": 0.31, "share_of_its_oxygens_on_Hf": 0.38}}, "Si_O_Si_bridges": 45, "oxygens_on_one_Si": 6, "O_O_bonds": 0}, "structure_from_the_learned_potentials": {"cell_angstrom": [10.5, 10.5, 30.0], "elements": "Si Si Si O O Si O Si O O O O O Si O Si O Si O O O Si O O Si O O O O O Si Si Si O Si Si O Si O O O O Si O Si O O O O O Si Si O O O Si Si O O O Si O O Si O O O O O O O O Hf O O O Hf O O O O O O O O O O O Hf Hf O O O O Hf O Hf Hf Hf Hf Hf O O O O Hf O Hf O Hf Hf O O O O Hf O O Hf O Hf Hf Hf O O Hf Hf O Hf Hf O O O O Hf O O O O O O O O O Te Te O O O O O O O La O O Te O O O O O Te Te Te La O", "tags": "10000010011110101010001000001111110011000001101000111111111011110110100012221221221222211111122111212121121212221121112221122111221221211122122111111111111111111111111", "positions_angstrom": [[4.323, 5.253, 11.855], [4.351, 6.326, 8.866], [2.448, 8.462, 8.018], [2.838, 4.144, 6.177], [7.627, 9.33, 5.32], [5.653, 1.527, 7.767], [5.144, 0.784, 9.084], [7.677, 0.293, 6.014], [6.146, 0.677, 6.448], [9.146, 2.639, 12.582], [2.578, 5.931, 17.925], [4.19, 6.158, 10.512], [2.843, 5.11, 12.581], [7.079, 5.138, 6.12], [8.416, 10.226, 11.781], [1.261, 4.443, 6.427], [1.778, 4.51, 10.388], [0.442, 7.311, 6.368], [4.651, 9.431, 10.842], [1.574, 8.473, 6.634], [0.241, 3.421, 5.626], [9.214, 2.897, 5.942], [8.44, 5.223, 12.034], [8.537, 1.519, 5.283], [8.112, 7.9, 5.95], [5.745, 7.101, 8.708], [7.882, 7.853, 7.571], [10.353, 6.924, 7.819], [9.791, 3.86, 10.261], [1.097, 2.159, 9.463], [10.473, 7.737, 9.299], [1.534, 1.415, 10.837], [8.72, 6.648, 11.335], [10.206, 6.808, 10.63], [7.291, 6.694, 8.56], [4.309, 4.074, 6.856], [6.225, 9.402, 12.928], [7.842, 9.208, 12.914], [3.362, 9.729, 8.365], [4.557, 2.524, 7.168], [8.149, 4.062, 5.558], [8.451, 0.153, 7.432], [8.473, 1.536, 8.3], [9.571, 9.068, 9.637], [3.997, 10.379, 9.694], [7.405, 5.312, 7.712], [1.486, 8.301, 9.321], [3.285, 7.091, 7.932], [7.002, 2.208, 8.37], [9.685, 7.836, 5.515], [4.822, 9.971, 12.37], [9.503, 4.029, 11.87], [7.786, 6.71, 10.047], [4.72, 3.686, 11.507], [0.864, 9.712, 14.386], [9.491, 10.389, 10.59], [5.053, 2.7, 12.765], [8.994, 1.161, 9.756], [0.439, 0.282, 11.234], [4.376, 4.826, 8.29], [1.727, 4.148, 11.964], [5.174, 5.754, 13.148], [7.54, 4.327, 19.979], [0.71, 3.735, 9.448], [0.984, 4.418, 8.047], [2.9, 0.672, 10.534], [4.829, 1.113, 12.457], [9.368, 2.627, 7.54], [8.419, 9.59, 14.346], [7.318, 6.586, 5.385], [1.026, 5.926, 5.79], [5.529, 4.662, 5.93], [3.975, 1.164, 19.076], [3.843, 6.427, 22.894], [6.33, 1.18, 24.653], [3.843, 9.926, 22.896], [9.014, 0.795, 19.128], [6.372, 6.427, 22.696], [1.125, 6.423, 22.718], [10.485, 3.097, 18.909], [6.329, 4.678, 24.651], [3.531, 1.173, 24.714], [8.203, 6.757, 19.873], [8.77, 8.174, 24.717], [1.085, 4.673, 24.674], [6.33, 8.183, 24.646], [9.099, 2.92, 22.902], [0.018, 9.854, 18.932], [1.136, 9.886, 20.6], [6.325, 9.984, 20.556], [5.56, 8.108, 20.989], [10.463, 4.599, 21.042], [2.596, 2.687, 18.231], [6.372, 9.934, 22.692], [2.382, 6.424, 24.297], [7.235, 7.682, 17.596], [9.058, 8.243, 18.537], [9.327, 5.064, 19.447], [10.217, 1.171, 23.197], [1.274, 2.913, 20.531], [7.623, 9.925, 24.281], [5.257, 5.993, 18.814], [1.126, 9.925, 22.716], [6.465, 1.662, 15.645], [2.644, 4.344, 20.24], [2.381, 2.922, 24.297], [7.533, 1.346, 20.39], [10.214, 4.671, 23.199], [8.12, 9.509, 19.863], [7.623, 6.424, 24.284], [2.382, 9.924, 24.298], [9.099, 9.922, 22.9], [2.378, 1.155, 20.329], [5.24, 10.127, 18.939], [6.374, 2.923, 22.694], [6.299, 2.91, 20.619], [8.55, 10.128, 17.44], [2.61, 8.759, 20.072], [7.622, 2.921, 24.283], [3.53, 8.174, 24.713], [4.961, 4.676, 23.178], [0.94, 2.649, 17.15], [6.341, 6.288, 20.487], [1.127, 2.918, 22.715], [3.845, 2.925, 22.898], [9.722, 9.877, 15.842], [3.817, 4.513, 18.488], [0.171, 1.06, 16.346], [4.96, 8.178, 23.175], [4.962, 1.176, 23.177], [5.127, 2.827, 18.976], [1.086, 8.175, 24.674], [8.769, 4.671, 24.715], [0.084, 8.222, 21.129], [10.215, 8.174, 23.199], [5.243, 4.668, 21.133], [10.333, 1.209, 20.937], [8.385, 3.482, 15.172], [1.086, 1.176, 24.674], [8.772, 1.17, 24.716], [5.053, 1.172, 21.044], [9.1, 6.423, 22.905], [3.529, 4.675, 24.712], [1.091, 4.049, 15.902], [7.492, 3.663, 16.942], [5.432, 7.782, 17.214], [0.334, 4.591, 12.626], [8.918, 4.843, 17.394], [2.257, 7.368, 14.788], [4.522, 4.174, 16.559], [3.872, 0.823, 17.013], [8.218, 2.226, 17.83], [10.474, 6.606, 18.748], [1.843, 6.69, 20.374], [3.605, 9.455, 13.331], [5.744, 9.347, 15.969], [1.87, 8.522, 13.403], [6.663, 2.875, 12.989], [10.01, 8.121, 16.632], [8.345, 7.744, 12.439], [4.32, 3.219, 14.112], [5.47, 6.54, 15.712], [4.18, 5.149, 14.956], [7.974, 2.007, 14.022], [4.928, 0.507, 15.532], [0.854, 6.211, 16.467], [1.81, 2.505, 12.027]]}, "structure_after_r2SCAN": {"cell_angstrom": [10.5, 10.5, 30.0], "elements": "Si Si Si O O Si O Si O O O O O Si O Si O Si O O O Si O O Si O O O O O Si Si Si O Si Si O Si O O O O Si O Si O O O O O Si Si O O O Si Si O O O Si O O Si O O O O O O O O Hf O O O Hf O O O O O O O O O O O Hf Hf O O O O Hf O Hf Hf Hf Hf Hf O O O O Hf O Hf O Hf Hf O O O O Hf O O Hf O Hf Hf Hf O O Hf Hf O Hf Hf O O O O Hf O O O O O O O O O Te Te O O O O O O O La O O Te O O O O O Te Te Te La O", "tags": "10000010011110101010001000001111110011000001101000111111111011110110100012221221221222211111122111212121121212221121112221122111221221211122122111111111111111111111111", "positions_angstrom": [[4.611, 5.092, 11.793], [4.351, 6.326, 8.866], [2.448, 8.462, 8.018], [2.838, 4.144, 6.177], [7.627, 9.33, 5.32], [5.653, 1.527, 7.767], [5.153, 0.778, 9.074], [7.677, 0.293, 6.014], [6.146, 0.677, 6.448], [9.524, 2.582, 12.615], [3.2, 5.504, 17.626], [4.31, 6.074, 10.515], [3.162, 4.89, 12.561], [7.079, 5.138, 6.12], [8.505, 10.156, 11.758], [1.261, 4.443, 6.427], [1.998, 4.438, 10.349], [0.442, 7.311, 6.368], [4.818, 9.315, 10.73], [1.574, 8.473, 6.634], [0.241, 3.421, 5.626], [9.214, 2.897, 5.942], [8.611, 5.112, 12.02], [8.537, 1.519, 5.283], [8.112, 7.9, 5.95], [5.745, 7.101, 8.708], [7.882, 7.853, 7.571], [10.353, 6.924, 7.819], [9.995, 3.794, 10.276], [1.292, 2.106, 9.411], [10.494, 7.72, 9.291], [1.637, 1.34, 10.811], [8.792, 6.538, 11.302], [10.258, 6.752, 10.581], [7.291, 6.694, 8.56], [4.309, 4.074, 6.856], [6.38, 9.266, 12.883], [8.005, 9.099, 12.888], [3.362, 9.729, 8.365], [4.557, 2.524, 7.168], [8.149, 4.062, 5.558], [8.451, 0.153, 7.432], [8.473, 1.536, 8.3], [9.591, 9.047, 9.594], [4.067, 10.308, 9.69], [7.405, 5.312, 7.712], [1.507, 8.282, 9.324], [3.285, 7.091, 7.932], [7.002, 2.208, 8.37], [9.685, 7.836, 5.515], [4.998, 9.843, 12.27], [9.742, 3.982, 11.887], [7.815, 6.608, 10.039], [5.093, 3.56, 11.396], [0.946, 9.152, 13.886], [9.541, 10.368, 10.554], [5.425, 2.521, 12.631], [9.018, 1.149, 9.741], [0.494, 0.254, 11.154], [4.376, 4.826, 8.29], [1.955, 4.071, 11.931], [5.517, 5.624, 13.035], [8.195, 3.903, 19.479], [0.887, 3.681, 9.444], [0.984, 4.418, 8.047], [2.972, 0.507, 10.602], [5.003, 0.973, 12.318], [9.368, 2.627, 7.54], [8.648, 9.47, 14.288], [7.318, 6.586, 5.385], [1.026, 5.926, 5.79], [5.529, 4.662, 5.93], [4.67, 0.78, 18.828], [4.607, 6.069, 22.688], [7.094, 0.822, 24.448], [4.607, 9.568, 22.69], [9.778, 0.558, 18.871], [7.137, 6.069, 22.491], [1.89, 6.065, 22.512], [11.168, 2.43, 18.69], [7.093, 4.32, 24.445], [4.295, 0.815, 24.508], [8.922, 6.404, 19.815], [9.534, 7.816, 24.511], [1.849, 4.315, 24.468], [7.094, 7.825, 24.441], [9.864, 2.562, 22.696], [0.736, 9.546, 18.713], [1.856, 9.52, 20.385], [7.084, 9.669, 20.347], [6.272, 7.789, 20.777], [11.166, 4.205, 20.8], [3.328, 2.316, 17.852], [7.136, 9.576, 22.487], [3.146, 6.066, 24.091], [7.761, 7.364, 17.689], [9.745, 7.966, 18.417], [9.997, 4.807, 19.298], [10.981, 0.814, 22.991], [1.941, 2.498, 20.351], [8.387, 9.567, 24.076], [5.802, 5.671, 18.662], [1.891, 9.567, 22.51], [6.847, 1.312, 15.517], [3.319, 3.92, 19.982], [3.146, 2.564, 24.091], [8.246, 1.075, 20.043], [10.978, 4.313, 22.994], [8.901, 9.213, 19.768], [8.387, 6.066, 24.078], [3.146, 9.566, 24.092], [9.863, 9.564, 22.694], [3.091, 0.8, 20.075], [5.994, 9.785, 18.727], [7.138, 2.565, 22.488], [6.967, 2.57, 20.399], [9.185, 9.806, 17.326], [3.321, 8.397, 19.817], [8.386, 2.563, 24.077], [4.294, 7.816, 24.507], [5.725, 4.318, 22.972], [1.608, 2.142, 16.873], [6.995, 6.0, 20.257], [1.891, 2.56, 22.509], [4.609, 2.567, 22.692], [10.182, 9.516, 15.614], [4.441, 4.111, 18.218], [0.884, 0.549, 16.011], [5.724, 7.82, 22.97], [5.726, 0.818, 22.971], [5.795, 2.454, 18.753], [1.85, 7.817, 24.468], [9.533, 4.313, 24.509], [0.825, 7.858, 20.898], [10.98, 7.816, 22.993], [6.016, 4.336, 20.926], [11.079, 0.832, 20.8], [8.502, 3.476, 15.034], [1.85, 0.818, 24.468], [9.536, 0.812, 24.51], [5.798, 0.834, 20.834], [9.864, 6.066, 22.699], [4.293, 4.318, 24.506], [1.536, 3.617, 15.714], [8.141, 3.452, 16.982], [5.991, 7.486, 17.16], [0.586, 4.635, 12.57], [9.635, 4.592, 17.245], [2.639, 7.115, 14.605], [5.313, 3.901, 16.346], [4.36, 0.222, 16.854], [9.054, 1.891, 17.309], [11.169, 6.3, 18.573], [2.581, 6.317, 20.155], [3.762, 9.305, 13.189], [6.398, 8.977, 15.891], [2.231, 8.099, 13.124], [7.044, 2.463, 12.81], [10.496, 7.764, 16.428], [8.454, 7.634, 12.401], [4.764, 3.098, 13.98], [6.072, 6.306, 15.605], [4.75, 4.954, 14.891], [8.361, 1.878, 14.03], [5.462, 0.032, 15.382], [1.362, 5.819, 16.265], [1.931, 2.434, 11.985]]}, "run_times": ["melt and quench of 2 cells with the learned potential PET-MAD, 64 runs (167 atoms): 2,096 to 5,328 s each on 4 vCPUs (AMD EPYC, Intel Xeon).", "r²SCAN relaxation, 128 runs (167 atoms): 142 to 1,165 s each on 16 vCPUs (AMD EPYC, Intel Xeon).", "HSE06 single point, 4 runs (167 atoms): 651 to 1,505 s each on 16 vCPUs (AMD EPYC, Intel Xeon)."]}